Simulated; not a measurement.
{"formula": "TiO(SO4)", "space_group": "Pnma", "property": "spin–orbit splittings at the band edges", "method": {"name": "r²SCAN with spin–orbit coupling", "program": "dft", "known_error": "In our tests on 11 semiconductors with no atom heavier than tellurium, r²SCAN's split-off energies were typically 5% under the measured ones (in Carrier and Wei, arXiv:cond-mat/0403409), while its gaps are usually too narrow, and its spin splittings have had only one test against measurement (Sakano et al., arXiv:1205.3005)."}, "notes": ["The bands, and so the gap, were made self-consistent with spin–orbit coupling, with no atom moved.", "The crystal has an inversion, which with time reversal keeps every level twofold, so no band's spins are split.", "The remaining notes are on the crystal's structure and ground state.", "A real form can lie above another if it is made at high pressure or temperature. DFT can also misrank two forms, as r²SCAN puts rutile above anatase, and hcp Co above bcc.", "The gap in r²SCAN is typically 20 to 30% too narrow, by our tests."], "caution": "The crystal's structure or ground state is in some doubt; see the notes after the results.", "values": {"r²SCAN_gap_without_the_coupling_eV": 2.6, "r²SCAN_gap_with_the_coupling_eV": 2.59, "valence_top_at": "Γ", "conduction_bottom_at": "Γ", "valence_spin_splitting_meV": 0, "valence_spin_splitting_coefficient_α_eV_Å": 0, "conduction_spin_splitting_meV": 0, "conduction_spin_splitting_coefficient_α_eV_Å": 0}, "structure": {"cell": {"a": 11.116, "b": 5.254, "c": 6.585}, "sites": [["Ti", "4c", 0.0563, 0.25, 0.1564], ["S", "4c", 0.3448, 0.25, 0.9767], ["O", "4a", 0, 0, 0], ["O", "4c", 0.2146, 0.25, 0.0205], ["O", "4c", 0.4082, 0.25, 0.1739], ["O", "8d", 0.1258, 0.5189, 0.3641]], "relaxed_in": "r²SCAN", "starting_structure": "a measured one from the Crystallography Open Database"}, "ground_state": {"method": "r²SCAN", "program": "dft", "energy_above_hull_meV_per_atom": 6, "magnetic_order": "none"}, "notes_on_the_results": {"notes": ["Without the coupling, neither edge is a threefold level that lies clear of the other bands, so no split-off energy is given.", "The remaining notes are on the crystal's structure and ground state.", "Its volume ends 6% larger than in the measured structure from which it began, which is beyond the usual error.", "The crystal lies 6 meV per atom above another structure of this formula, one from the Materials Project in space group C2/c."]}, "run_times": {"this_property": ["r²SCAN+SOC single point with band energies (28 atoms, 24 k-points, with a search for the band edges over many further k-points): 6.5 min on 16 vCPUs (AMD EPYC)."]}}